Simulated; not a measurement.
{"formula": "Na4TeO5", "space_group": "P-1", "property": "Seebeck coefficient against doping and temperature", "of": {"carriers": "holes"}, "method": {"name": "Boltzmann equation at a constant relaxation time, on HSE06's bands with spin–orbit coupling, as our own script fitted them to its levels and r²SCAN's", "program": "The DFT code and BoltzTraP2 26.3.1", "known_error": "In our only tests with gaps over 1 eV in r²SCAN, on three oxides and TiCoSb, whose gaps reach 2.2 eV, it fell short of all 14 measured coefficients, typically by a third."}, "notes": ["BoltzTraP2 interpolated the bands from 202 k-points that symmetry leaves distinct, and misses further points near the edges by about 1 meV.", "Each mass is that of one parabolic band with as many holes and the same conductivity or Seebeck coefficient.", "The values without an axis are for grains of all orientations side by side. In so low a symmetry the axes are the conductivity's principal ones, which are found anew at each doping and temperature.", "While one sign of carrier conducts, the coefficient depends on how the relaxation time changes with energy, and not on its length. The second set of values has scattering in proportion to the density of states, which in doped crystals missed measurements by more, nearly always falling short, and sometimes had the wrong sign.", "Doping only moves the Fermi level in the static crystal's bands, which is crude at 10²¹ per cm³. Phonon drag and polarons are left out, and whether the crystal can be so doped or so heated isn't calculated.", "The remaining notes are on the crystal's structure and ground state.", "The gap in r²SCAN is typically 20 to 30% too narrow, by our tests."], "caution": "Some of these results are doubtful; see the notes after them.", "values": {"net_doping_per_cm3": [1e+18, 1e+19, 1e+20, 1e+21], "seebeck_coefficient_microvolt_per_K": {"300 K": [809, 611, 413, 217], "600 K": [858, 660, 462, 263], "900 K": [881, 683, 484, 285]}, "seebeck_coefficient_with_scattering_by_density_of_states_microvolt_per_K": {"300 K": [782, 584, 387, 200], "600 K": [852, 654, 455, 258], "900 K": [880, 682, 483, 284]}, "seebeck_coefficient_by_axis_microvolt_per_K": {"best conducting": {"300 K": [804, 606, 407, 211], "600 K": [852, 654, 455, 256], "900 K": [871, 673, 474, 275]}, "second": {"300 K": [817, 619, 421, 226], "600 K": [865, 667, 468, 268], "900 K": [886, 688, 490, 290]}, "third": {"300 K": [812, 614, 415, 218], "600 K": [865, 666, 468, 270], "900 K": [895, 697, 498, 300]}}, "conductivity_over_relaxation_time_1e18_per_ohm_m_s": {"300 K": [0.0014, 0.014, 0.14, 1.3], "600 K": [0.00098, 0.0098, 0.098, 0.94], "900 K": [0.00076, 0.0076, 0.075, 0.73]}, "conductivity_over_relaxation_time_by_axis_1e18_per_ohm_m_s": {"best conducting": {"300 K": [0.0022, 0.022, 0.22, 2.0], "600 K": [0.0015, 0.015, 0.15, 1.4], "900 K": [0.0011, 0.011, 0.11, 1.0]}, "second": {"300 K": [0.0013, 0.013, 0.13, 1.2], "600 K": [0.00093, 0.0093, 0.093, 0.9], "900 K": [0.00073, 0.0073, 0.073, 0.71]}, "third": {"300 K": [0.00081, 0.0081, 0.08, 0.74], "600 K": [0.00056, 0.0056, 0.056, 0.54], "900 K": [0.00046, 0.0046, 0.045, 0.44]}}, "fermi_level_below_the_valence_band_top_eV": {"300 K": [-0.19, -0.13, -0.07, -0.01], "600 K": [-0.43, -0.31, -0.19, -0.07], "900 K": [-0.69, -0.51, -0.33, -0.14]}, "conductivity_mass_in_electron_masses": {"300 K": [20, 20, 20, 21], "600 K": [29, 29, 29, 30], "900 K": [37, 37, 37, 39]}, "seebeck_mass_in_electron_masses": {"300 K": [12, 12, 12, 11], "600 K": [8.4, 8.4, 8.4, 8.1], "900 K": [6.7, 6.7, 6.7, 6.5]}, "highest_power_factor_over_relaxation_time_1e10_W_per_m_K2_s": {"300 K": 6.2, "600 K": 6.5, "900 K": 5.9}, "doping_at_that_power_factor_per_cm3": {"300 K": 1e+21, "600 K": 1e+21, "900 K": 1e+21}, "seebeck_coefficient_at_that_power_factor_microvolt_per_K": {"300 K": 217, "600 K": 263, "900 K": 285}, "gap_of_these_bands_eV": 4.03}, "structure": {"cell": {"a": 5.673, "b": 5.7, "c": 8.502, "alpha": 101.64, "beta": 108.89, "gamma": 102.53}, "sites": [["Na", "1a", 0, 0, 0], ["Na", "1g", 0, 0.5, 0.5], ["Na", "2i", 0.1878, 0.4825, 0.9009], ["Na", "2i", 0.1969, 0.0031, 0.4009], ["Na", "2i", 0.3833, 0.5038, 0.3035], ["Te", "2i", 0.4011, 0.9944, 0.7967], ["O", "2i", 0.0659, 0.7771, 0.7603], ["O", "2i", 0.2428, 0.2099, 0.6861], ["O", "2i", 0.2579, 0.7862, 0.1541], ["O", "2i", 0.4096, 0.7752, 0.5979], ["O", "2i", 0.4239, 0.1933, 0.0378]], "relaxed_in": "r²SCAN", "starting_structure": "a measured one from the Crystallography Open Database"}, "ground_state": {"method": "r²SCAN", "program": "dft", "energy_above_hull_meV_per_atom": 0, "magnetic_order": "none"}, "notes_on_the_results": {"notes": ["The holes are so heavy that they may hop rather than move in bands, which the calculation assumes.", "The bands are r²SCAN's, corrected by a fit to HSE06's own levels at 40 k-points. Near the edges the fit misses a point that is left out of it by about 2 meV, on average.", "The bands have a gap of 4.03 eV, against a gap of 2.91 eV in r²SCAN with spin–orbit coupling.", "Within 0.3 eV of their top, the valence bands have maxima at the zone-boundary point k = (0.5, −0.5, 0) (one valley), at a point near k = (0.29, 0.26, −0.63) (2 valleys, 0.06 eV lower), at the zone-boundary point k = (0.5, 0, −0.5) (one valley, 0.12 eV lower) and at the zone-boundary point k = (0.5, −0.5, 0) (one valley, 0.21 eV lower). Here k is in the reciprocal axes of the conventional cell. Valleys with a barrier of under 15 meV between them count as one.", "The highest power factor is sought among the dopings of 10¹⁷ to 10²¹ per cm³ that give the coefficient the carriers' own sign, and leave the Fermi level within 0.5 eV of the gap. At 300, 600 and 900 K it is still rising at one of those limits."]}, "run_times": {"this_property": ["r²SCAN+SOC single point with band energies, 6 runs (20 atoms, 48 k-points): from 25 s (bands at 10 k-points) to 37 s (bands at 56 k-points) on 16 vCPUs (AMD EPYC), summing to 3.3 min.", "Gaussian-process model of a hybrid's correction to the bands, 3 runs: 2 s each on 4 vCPUs (AMD EPYC), summing to 6 s.", "HSE06+SOC single point with band energies, 3 runs (20 atoms, 18 k-points, light settings): from 57 s (bands at 9 k-points) to 2.0 min (bands at 12 k-points) on 16 vCPUs (AMD EPYC), summing to 4.4 min.", "BoltzTraP2, band interpolation and Boltzmann transport (20 atoms, 14 bands, 202 irreducible k-points): 8 s on 4 vCPUs (AMD EPYC).", "BoltzTraP2, band interpolation and search for valleys (20 atoms, 14 bands, 202 irreducible k-points): 4 s on 4 vCPUs (AMD EPYC).", "Together these used 2.1 vCPU-hours."]}}